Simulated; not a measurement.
{"formula": "SiTe", "space_group": "C2", "property": "band gap under pressure", "method": {"name": "r²SCAN+rVV10, from cells of slightly less and more volume with the shape and atoms relaxed, at 0 K", "program": "dft", "known_error": "In our tests of r²SCAN on nine mostly stiff crystals without moments, the gap's dE/d ln V was on average 1.0 eV from the measured one and its dE/dP 7 meV per GPa, though a soft crystal's error per GPa can be many times that."}, "notes": ["Its molecules, chains or layers are only weakly bound to one another, so the modulus, and any slope per GPa, is rough.", "The slopes leave out spin–orbit coupling, which can change them.", "The remaining notes are on the crystal's structure and ground state.", "Without spin–orbit coupling, a narrow gap in r²SCAN+rVV10 of a compound of Sb, Te, Hg or Tl can be too wide as well as too narrow."], "caution": "Some of these results are doubtful; see the notes after them.", "values": {"gap_slope_with_pressure_meV_per_GPa": 41.9, "gap_slope_with_log_volume_eV": -0.81, "least_direct_gap_slope_with_log_volume_eV": -1.17, "hydrostatic_bulk_modulus_GPa": 19.2}, "structure": {"cell": {"a": 8.525, "b": 4.097, "c": 7.482, "beta": 109.34}, "sites": [["Si", "4c", 0.1798, 0, 0.4995], ["Te", "4c", 0.0826, 0.9346, 0.7833]], "relaxed_in": "r²SCAN+rVV10", "starting_structure": "a calculated one from the Alexandria database"}, "ground_state": {"method": "r²SCAN+rVV10", "program": "dft", "energy_above_hull_meV_per_atom": 112, "band_gap_eV": 0.57, "band_gap_with_spin_orbit_eV": 0.52, "magnetic_order": "none"}, "notes_on_the_results": {"notes": ["With 2% less and more volume (steps of 0.02 in ln V), and the shape and atoms relaxed, the pressure changes by +0.42 and −0.35 GPa, which is a bulk modulus of 19.2 GPa. Each 1% of volume changes a by 0.26%, b by 0.16% and c by 0.54%, and the angles too.", "The r²SCAN+rVV10 gap changes by +18 meV when squeezed and by −14 meV when stretched, so dE/d ln V is −0.81 eV and dE/dP is 41.9 meV per GPa.", "The least direct gap changes by +25 meV when squeezed and by −22 meV when stretched, so its dE/d ln V is −1.17 eV and its dE/dP is 60.9 meV per GPa.", "A slope of under 1 eV in the volume is within the method's error, so even its sign is unsure.", "The remaining notes are on the crystal's structure and ground state.", "Another structure of this formula, one from Alexandria in space group Cmc2_1, lies 54 meV per atom below the crystal."]}, "run_times": {"this_property": ["r²SCAN+rVV10 relaxation in a fixed cell, 9 runs (4 atoms, 324 k-points): from 5 s (1 step) to 15 s (5 steps) on 16 vCPUs (AMD EPYC), summing to 90 s.", "r²SCAN+rVV10 single point with band energies, 3 runs (4 atoms, 192 k-points): from 14 s (bands at 68 k-points) to 15 s (bands at 90 k-points) on 4 vCPUs (AMD EPYC), summing to 44 s.", "Together these used 27 vCPU-minutes."]}}